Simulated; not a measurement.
{"formula": "BaTiO3", "space_group": "C222_1", "property": "phonon spectrum", "method": {"name": "harmonic phonons by finite displacements in r²SCAN", "program": "Our DFT code for the forces and phonopy 4.13 for the dynamical matrices, with our own scripts for the force constants, their interpolation and the sums", "known_error": "In our tests of r²SCAN, 11 of 136 crystals with a measured structure had an imaginary mode, and in 7 crystals whose lowest mode was at 20i to 73i cm⁻¹, VASP's lay within 9 cm⁻¹ of it. Those tests had phonopy's usual interpolation, and not this one, which hasn't been tested against measurement. It's least sure for the softest sound waves, which it can make too stiff or too soft, above all in layers, chains or molecules."}, "notes": ["The force constants are from frozen waves at 6 distinct wavevectors, on a superlattice that is at least 11 Å across.", "The LO–TO splitting is from Born charges and ε∞ found by perturbation theory in our DFT code with r²SCAN.", "The zone's boundary is listed only where a wave doubles the cell.", "A negative frequency is an imaginary one.", "Wavevectors q are in the reciprocal axes of the conventional cell. After ≡ comes the shortest equivalent one.", "The remaining notes are on the crystal's structure and ground state.", "The crystal lies 6 meV per atom above another structure of this formula, a measured one (COD 9016624) in space group R3m.", "A real form can lie above another if it is made at high pressure or temperature. DFT can also misrank two forms, as r²SCAN puts rutile above anatase, and hcp Co above bcc.", "The gap in r²SCAN is typically 20 to 30% too narrow, by our tests."], "caution": "Some of these results are doubtful; see the notes after them.", "structure": {"cell": {"a": 5.764, "b": 9.914, "c": 13.987}, "sites": [["Ba", "4b", 0, 0.0009, 0.25], ["Ba", "8c", 0.0146, 0.3343, 0.0966], ["Ti", "4a", 0.0271, 0, 0], ["Ti", "8c", 0.0237, 0.3314, 0.8461], ["O", "4b", 0, 0.5208, 0.25], ["O", "8c", 0.0004, 0.1644, 0.9196], ["O", "8c", 0.2244, 0.2557, 0.7532], ["O", "8c", 0.2473, 0.0822, 0.0806], ["O", "8c", 0.2489, 0.0844, 0.4191]], "relaxed_in": "r²SCAN", "starting_structure": "a calculated one from the Materials Project"}, "values": {"has_imaginary_modes": true, "most_imaginary_frequency_cm-1": -15, "most_imaginary_at": "Γ", "highest_frequency_cm-1": 790, "optical_frequencies_at_gamma_cm-1": [-15, 51, 68, 72, 83, 95, 99, 100, 102, 102, 107, 111, 114, 118, 122, 123, 137, 142, 145, 145, 149, 152, 153, 160, 160, 170, 172, 180, 187, 188, 192, 206, 212, 224, 229, 238, 240, 240, 246, 258, 269, 273, 288, 289, 299, 303, 309, 317, 327, 330, 332, 336, 350, 367, 385, 389, 389, 391, 396, 415, 431, 431, 434, 435, 440, 449, 463, 464, 466, 476, 485, 490, 492, 495, 495, 496, 538, 552, 555, 566, 636, 637, 669, 702, 750, 779, 790], "frequencies_at_zone_boundary_cm-1": {"q = (0, 0, 1/2)": [35, 35, 39, 39, 72, 72, 84, 84, 90, 90, 94, 94, 107, 107, 117, 117, 120, 120, 137, 137, 150, 150, 155, 155, 157, 157, 159, 159, 161, 161, 172, 172, 200, 200, 218, 218, 230, 230, 247, 247, 266, 266, 271, 271, 290, 290, 300, 300, 307, 307, 322, 322, 333, 333, 352, 352, 388, 388, 392, 392, 408, 408, 431, 431, 434, 434, 439, 439, 465, 465, 467, 467, 481, 481, 494, 494, 495, 495, 541, 541, 561, 561, 636, 636, 669, 669, 741, 741, 785, 785], "q = (1/2, 1/2, 0)": [53, 75, 85, 85, 85, 91, 93, 95, 96, 99, 99, 100, 104, 104, 105, 109, 111, 116, 134, 142, 157, 165, 167, 169, 174, 183, 184, 192, 192, 210, 210, 218, 222, 231, 231, 237, 238, 243, 251, 253, 263, 264, 269, 273, 274, 288, 297, 300, 304, 319, 320, 324, 336, 342, 345, 355, 358, 367, 378, 378, 391, 401, 421, 422, 429, 434, 441, 460, 461, 467, 470, 473, 476, 479, 493, 496, 509, 509, 528, 540, 560, 562, 571, 587, 708, 708, 719, 725, 765, 775], "q = (1, 0, 0) ≡ (0, 1, 0)": [55, 72, 76, 84, 87, 91, 94, 94, 97, 97, 98, 102, 102, 104, 105, 106, 113, 114, 134, 139, 162, 164, 167, 168, 170, 179, 183, 201, 212, 217, 218, 221, 227, 231, 235, 237, 239, 242, 249, 255, 256, 261, 262, 269, 279, 301, 305, 306, 311, 320, 328, 328, 333, 343, 345, 349, 357, 369, 372, 374, 390, 396, 397, 416, 423, 444, 445, 452, 455, 457, 461, 474, 476, 492, 496, 512, 519, 529, 539, 547, 561, 568, 596, 609, 679, 703, 704, 724, 766, 780], "q = (1, 0, 1/2) ≡ (0, 1, 1/2)": [74, 74, 82, 82, 90, 90, 94, 94, 98, 98, 100, 100, 103, 103, 109, 109, 118, 118, 138, 138, 160, 160, 165, 165, 169, 169, 184, 184, 214, 214, 216, 216, 227, 227, 235, 235, 238, 238, 257, 257, 267, 267, 272, 272, 303, 303, 306, 306, 307, 307, 316, 316, 336, 336, 349, 349, 369, 369, 376, 376, 380, 380, 415, 415, 434, 434, 445, 445, 455, 455, 468, 468, 482, 482, 505, 505, 524, 524, 547, 547, 563, 563, 602, 602, 689, 689, 716, 716, 774, 774], "q = (1/2, 1/2, 1/2)": [77, 77, 84, 84, 88, 88, 95, 95, 97, 97, 99, 99, 104, 104, 108, 108, 114, 114, 145, 145, 155, 155, 171, 171, 176, 176, 189, 189, 194, 194, 215, 215, 224, 224, 229, 229, 240, 240, 251, 251, 265, 265, 276, 276, 290, 290, 296, 296, 305, 305, 325, 325, 338, 338, 350, 350, 363, 363, 382, 382, 390, 390, 424, 424, 432, 432, 449, 449, 463, 463, 475, 475, 479, 479, 494, 494, 505, 505, 534, 534, 560, 560, 582, 582, 708, 708, 721, 721, 770, 770]}, "dispersion_cm-1": {"(ζ, 0, 0)": {"ζ = 0": [-15, 0, 0, 0, 51, 68, 72, 83, 95, 99, 100, 102, 102, 107, 111, 114, 118, 122, 123, 137, 142, 145, 145, 149, 152, 160, 161, 170, 172, 177, 181, 187, 192, 197, 206, 212, 224, 229, 238, 240, 240, 248, 258, 269, 274, 288, 299, 303, 306, 309, 327, 330, 332, 336, 349, 367, 385, 387, 389, 389, 391, 414, 421, 431, 431, 435, 440, 449, 449, 463, 466, 476, 485, 486, 490, 492, 495, 495, 496, 552, 555, 566, 636, 637, 664, 702, 718, 750, 780, 790], "ζ = 1/2*": [67, 68, 79, 80, 85, 87, 91, 94, 95, 98, 103, 104, 106, 108, 109, 114, 116, 119, 124, 148, 157, 165, 182, 185, 185, 194, 195, 196, 199, 202, 208, 215, 220, 229, 233, 236, 239, 242, 247, 253, 255, 258, 266, 280, 281, 291, 294, 295, 305, 308, 320, 329, 330, 335, 351, 360, 365, 369, 373, 377, 389, 395, 422, 424, 426, 429, 450, 450, 460, 466, 471, 474, 479, 482, 487, 501, 505, 514, 519, 537, 558, 558, 579, 590, 706, 709, 721, 724, 763, 771], "ζ = 1": [55, 72, 76, 84, 87, 91, 94, 94, 97, 97, 98, 102, 102, 104, 105, 106, 113, 114, 134, 139, 162, 164, 167, 168, 170, 179, 183, 201, 212, 217, 218, 221, 227, 231, 235, 237, 239, 242, 249, 255, 256, 261, 262, 269, 279, 301, 305, 306, 311, 320, 328, 328, 333, 343, 345, 349, 357, 369, 372, 374, 390, 396, 397, 416, 423, 444, 445, 452, 455, 457, 461, 474, 476, 492, 496, 512, 519, 529, 539, 547, 561, 568, 596, 609, 679, 703, 704, 724, 766, 780]}, "(0, ζ, 0)": {"ζ = 0": [-15, 0, 0, 0, 51, 68, 72, 83, 95, 99, 100, 102, 103, 107, 111, 115, 118, 122, 123, 137, 142, 145, 145, 150, 153, 160, 161, 170, 172, 174, 180, 188, 188, 192, 206, 219, 228, 229, 240, 240, 246, 254, 269, 273, 288, 289, 299, 303, 305, 317, 327, 330, 332, 336, 350, 367, 385, 387, 389, 391, 396, 415, 417, 431, 434, 434, 435, 446, 449, 464, 465, 466, 476, 490, 492, 494, 495, 496, 538, 552, 555, 560, 634, 636, 669, 702, 707, 751, 779, 790], "ζ = 1/2*": [37, 54, 76, 81, 82, 83, 87, 93, 93, 100, 100, 101, 108, 110, 114, 115, 116, 121, 128, 138, 150, 160, 161, 164, 168, 177, 178, 182, 185, 193, 197, 203, 205, 205, 215, 226, 234, 237, 242, 247, 248, 263, 277, 286, 290, 293, 296, 301, 305, 309, 315, 324, 325, 345, 353, 354, 360, 376, 384, 390, 391, 398, 408, 423, 423, 441, 447, 452, 454, 465, 466, 466, 479, 487, 491, 503, 506, 519, 533, 541, 560, 567, 620, 623, 679, 700, 707, 731, 773, 786], "ζ = 1": [55, 72, 76, 84, 87, 91, 94, 94, 97, 97, 98, 102, 102, 104, 105, 106, 113, 114, 134, 139, 162, 164, 167, 168, 170, 179, 183, 201, 212, 217, 218, 221, 227, 231, 235, 237, 239, 242, 249, 255, 256, 261, 262, 269, 279, 301, 305, 306, 311, 320, 328, 328, 333, 343, 345, 349, 357, 369, 372, 374, 390, 396, 397, 416, 423, 444, 445, 452, 455, 457, 461, 474, 476, 492, 496, 512, 519, 529, 539, 547, 561, 568, 596, 609, 679, 703, 704, 724, 766, 780]}, "(0, 0, ζ)": {"ζ = 0": [0, 0, 0, 33, 68, 70, 72, 83, 95, 100, 100, 102, 102, 111, 114, 117, 122, 123, 132, 141, 145, 145, 149, 152, 153, 160, 161, 170, 170, 180, 187, 188, 192, 206, 212, 219, 224, 229, 238, 240, 246, 258, 269, 273, 285, 289, 299, 300, 309, 317, 327, 330, 332, 336, 350, 367, 385, 388, 389, 389, 396, 415, 431, 431, 432, 434, 440, 441, 463, 465, 466, 469, 476, 485, 492, 495, 495, 495, 538, 550, 552, 566, 636, 637, 669, 669, 734, 750, 779, 790], "ζ = 1/4*": [20, 20, 38, 40, 56, 74, 80, 83, 93, 95, 99, 99, 102, 111, 116, 117, 120, 122, 133, 141, 144, 148, 149, 155, 157, 158, 159, 166, 169, 171, 173, 186, 195, 197, 218, 221, 227, 233, 239, 243, 253, 268, 270, 273, 280, 293, 296, 301, 307, 317, 319, 329, 332, 335, 350, 359, 387, 389, 389, 395, 398, 414, 431, 431, 433, 435, 439, 440, 463, 465, 466, 468, 478, 484, 493, 494, 495, 495, 539, 546, 557, 565, 636, 636, 669, 669, 736, 747, 781, 789], "ζ = 1/2": [35, 35, 39, 39, 72, 72, 84, 84, 90, 90, 94, 94, 107, 107, 117, 117, 120, 120, 137, 137, 150, 150, 155, 155, 157, 157, 159, 159, 161, 161, 172, 172, 200, 200, 218, 218, 230, 230, 247, 247, 266, 266, 271, 271, 290, 290, 300, 300, 307, 307, 322, 322, 333, 333, 352, 352, 388, 388, 392, 392, 408, 408, 431, 431, 434, 434, 439, 439, 465, 465, 467, 467, 481, 481, 494, 494, 495, 495, 541, 541, 561, 561, 636, 636, 669, 669, 741, 741, 785, 785]}}, "density_of_states": {"bin_width_cm-1": 40, "percent_of_modes": [0, 3, 16, 5, 9, 8, 8, 8, 6, 6, 5, 8, 6, 4, 2, 1, 0, 3, 2, 2], "percent_imaginary": "<0.1"}, "mean_frequency_cm-1": null, "zero_point_energy_meV_per_atom": null, "vibrational_entropy_J_per_K_mol_atoms": null, "isochoric_heat_capacity_J_per_K_mol_atoms": null}, "measured": ["Measured on BaTiO3 (P4mm): highest zone-centre phonon 515 cm⁻¹ (single crystal, Raman).", "Measured on BaTiO3 (P4mm): highest zone-centre phonon 519 cm⁻¹ (polycrystal, Raman)."], "ground_state": {"method": "r²SCAN", "program": "our DFT code", "energy_above_hull_meV_per_atom": 6, "magnetic_order": "none"}, "notes_on_the_results": {"notes": ["For the interpolation, each force constant, apart from the dipoles' part, which is summed by Ewald's method, is shared among its pair's periodic images, with weights that fall as the seventh power of their distance, and the shares are then adjusted to meet Born and Huang's conditions of rotational invariance and zero stress. That leaves the modes at the superlattice's own wavevectors as they were calculated.", "There are imaginary modes at 1 of the 6 wavevectors that were calculated. The lowest calculated mode is 15i cm⁻¹ at Γ. It has 57% of its kinetic energy on Ti and 34% on Ba. Ti moves furthest. So the crystal would probably distort at 0 K, unless zero-point motion prevents it. Heat can make such a structure stable, which harmonic phonons can't show.", "The optical frequencies at Γ are without the shift of the longitudinal modes, which takes none above the highest.", "The sums over the modes don't count as values, since they need every mode to be real. With every imaginary mode taken as a real one of the same size, the sums over the zone give a mean frequency of 315 cm⁻¹, a zero-point energy of 58.6 meV per atom, and at 298 K an entropy of 22.2 and a heat capacity of 20.1 J/(K·mol of atoms). The lowest gap in the spectrum runs from 637 to 664 cm⁻¹.", "The dispersion's lines are in the reciprocal axes of the conventional cell, and run from Γ up to the wave that doubles the primitive cell. A point with * is interpolated, which is least sure for the lowest branches, and can make a real mode imaginary, or an imaginary one real. At ζ = 0 the longitudinal modes have their shift for that direction."]}, "run_times": {"this_property": ["Our DFT code, r²SCAN single point (30 atoms, 64 k-points): 80 s on 4 vCPUs (AMD EPYC).", "Our DFT code, r²SCAN single point, 208 runs: from 21 s (30 atoms, 64 k-points) to 89 s (60 atoms, 32 k-points) on 16 vCPUs (AMD EPYC), summing to 2.8 h.", "Our DFT code, r²SCAN DFPT permittivity and Born charges with their ground state (30 atoms, 48 k-points, further k-points of its own for the field's response): 50 s on 16 vCPUs (AMD EPYC).", "phonopy, phonon spectrum and thermal properties from given force constants (30 atoms): 8 s on 4 vCPUs (AMD EPYC).", "phonopy, phonon spectrum and thermal properties from given force constants (30 atoms): 79 s on 1 vCPU (Intel Xeon).", "phonopy, phonon density of states from given force constants (30 atoms): 17 s on 1 vCPU (Intel Xeon).", "phonopy, phonon dispersion from given force constants (30 atoms): 2 s on 1 vCPU (Intel Xeon).", "Together these used 45 vCPU-hours."]}}